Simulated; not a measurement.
{"film": "amorphous InGaZnO₄ (cooled at 3 K/ps)", "defect": "one H in an oxygen vacancy", "method": "Plane-wave PAW DFT in VASP 6.6.1, with the potentials In_d, Ga_d_GW, Zn, O and H, at 450 eV, in a periodic amorphous cell of about 72 metal atoms, made self-consistent at the one k-point (¼, ¼, ¼). Each run begins with a rough one in PBEsol, which in a charged cell gives a BRMIX warning, as it starts from neutral atoms. Every run is a single point at a structure that r²SCAN relaxed in our DFT code, in a cell that a learned potential had quenched. A defect's structure is a minimum from a search about one site. It needn't be the lowest there, nor its charge the stable one. The cell has one defect for about 100 O, and a uniform background cancels any charge. Its O are matched to the perfect film's by the least movement, which also names any vacant site, and a distance from the defect is from the nearest of that site and its H. r²SCAN and LAK are meta-GGAs, and HSE06 is a screened hybrid. A shift is a core electron's binding energy, as XPS sees it, less its element's mean in the perfect cell. An initial-state shift has no hole, and is that of the depth of r²SCAN's 1s level, for the metals too. A shift with the hole comes from the cost in total energy of taking an electron from one atom's O 1s, In 3d, Ga 2p or Zn 2p shell and out of the cell, while the valence electrons relax, without spin, and the atoms and the other core electrons are held. That cost less the 1s level's depth is set against its mean over eight O, or two atoms of that metal, drawn at random from the perfect cell, and the difference is added to the initial-state shift. A defect's cell is aligned with the perfect one on the levels of the half of the atoms that lie furthest from the defect. The atoms described are any hydroxyl's O, the nearest metal to any H on metal and, where electrons are trapped, the nearby metal or pair of metals whose spheres gain most s electrons in r²SCAN. Beside an H, those must also match the metals that hold the electrons in our DFT code. If that leaves no O or no metal, the most changed one is added, which is that within 4 Å whose 1s level the defect moves most, up or down. In, Ga and Zn count as bonded to O within 2.65, 2.35 and 2.5 Å, and to H within 2.45, 2.2 and 2.25, and H to O within 1.3.", "film's_making": "The film is modelled by 8 cubic, periodic and stoichiometric cells of 168 atoms, with no surface and no hydrogen of their own. A learned potential cooled each from a melt, at 3 K/ps from 1,900 to 700 K, at no pressure. r²SCAN relaxed the cells to zero pressure, though a cube keeps a shear stress of about 1 GPa, and aged them: it put a vacancy (neutral, and +2) or a proton at each O, or a hydride beside each metal atom, relaxed, undid that and relaxed again, and kept any form that was over 0.04 eV lower with no O–O or metal–metal bond. A wider search can still find lower ones. A sputtered or ALD film isn't made so, and its structure may differ.", "known_errors": "An initial-state shift can have the wrong sign beside a defect: in our first 450 or so defects, r²SCAN's hole added 0.4 to 1.0 eV at a hydroxyl, and took 0.3 to 1.0 eV from a metal with trapped electrons, 0.2 ± 0.1 from a hydride's metal and 0.1 ± 0.2 from an O beside a vacancy. Beside a charged defect that was alone, with no free carriers, the shifts would be roughly 0.2 eV higher for each positive charge and lower for each negative one, which can be 100% of them, and that isn't added. The few drawn atoms leave the zero of the shifts with a hole unsure by about 0.04 eV, or 8% of a shift of 0.5 eV. In five defects' cells, a cutoff of 600 eV or four k-points moved r²SCAN's shifts by at most 0.01 eV, or 2% of their mean size. Between gases, such shifts were within about 5% of those of PySCF with all electrons, though each metal had only two or three gases. No larger cell was tried, and no second code has repeated a film.", "lab_check": "Against hydroxyls' measured O 1s shifts in eight crystalline hydroxides and oxyhydroxides, r²SCAN's were 14% (0.16 eV) off on average, mostly too small, which passes our bar of 25%. LAK's and HSE06's were 12% off. In amorphous InGaZnO₄, ZnGa₂O₄ and ZnAl₂O₄, seven separations of O 1s from a metal's line, less the same in that metal's own oxide, were 92% (0.23 eV) off in r²SCAN, which misses that bar, though the sources themselves scatter by 0.1 to 0.3 eV. The shifts of metal–metal bonds in GaSe and InSe had the right sign and were 33% too small, but are too few for a test. No shift at a vacancy or a hydride was checked.", "series": "XPS shifts: single H atoms in oxygen vacancies in amorphous InGaZnO₄ (cooled at 3 K/ps)", "cell": {"name": "cell 6, site 88", "atoms_with_no_defect": "In24 Ga24 Zn24 O96", "side_Å": 12.9, "film's_density_g/cm³": 5.88}, "charge": "−1", "hydrogen_is": "H on metal", "metals_about_the_vacant_site_in_the_perfect_film": "In2Zn2", "atoms_within_4_Å_of_the_defect_or_described_below,_by_their_numbers_in_this_cell,_xyz_in_Å": "the vacant site: 0.32 0.87 0.43; H 167: 0.00 0.00 0.00; Zn 63: -0.98 -0.28 1.31; In 10: 1.22 1.46 -0.93; In 4: -0.29 2.82 1.06; Zn 65: 2.03 -0.53 1.31; O 76: -0.94 1.34 2.52; O 122: -1.46 -1.25 -1.60; O 96: 1.92 -1.69 -0.24; O 157: 2.93 1.16 0.45; O 163: 0.47 -0.82 2.53; In 20: 0.18 -2.59 -1.22; O 145: -0.62 1.57 -2.47; O 81: -2.28 2.53 0.25; O 158: -2.60 -1.42 1.11; Ga 41: -2.12 2.27 -1.53; O 124: -0.24 -3.38 0.68; Ga 43: -2.99 -1.70 -0.81; Zn 64: 0.17 0.67 4.00; O 164: 2.79 0.60 -2.32; O 144: 0.69 -1.92 -3.08; Zn 53: 3.47 3.09 0.89; O 166: 1.72 3.04 -2.59; O 159: 2.27 4.30 -0.08; O 134: 0.18 4.28 2.48", "about_this_form": ["In r²SCAN this form's highest filled level lies over the conduction edge or within 0.3 eV of it, so in a larger cell the band may take its electrons.", "Its H is bonded as at charge +1, and metals nearby trap the two further electrons. Except in Ga-rich films with no In, such forms nearly always lie over their site's form at +1 in HSE06, even with the Fermi level at the conduction edge."], "atoms": [{"line": "O 1s of atom 159", "is": "the most changed O within 4 Å", "neighbours_(and_how_many_O_each_metal_has)": "Ga at 1.80 Å (4 O), Zn at 1.96 Å (4 O), Zn at 1.99 Å (5 O)", "from_the_defect_Å": 3.98, "in_the_perfect_film": "Ga at 1.86 Å (4 O), Zn at 2.27 Å (5 O), In at 2.27 Å (5 O), In at 2.30 Å (6 O)", "moved_from_there_Å": 1.2, "initial-state_shift_in_r²SCAN_eV": -0.78, "of_which_the_change_from_the_perfect_film_eV": -0.94, "shift_with_the_hole_eV": {"r²SCAN": -0.77, "LAK": -0.8, "HSE06": -0.82}}, {"line": "Zn 2p of atom 63", "is": "the nearest metal to an H on metal", "neighbours": "O at 1.97, 1.99 and 2.02 Å; H at 1.66 Å; nearest metal Zn at 3.02 Å", "from_the_defect_Å": 1.66, "in_the_perfect_film": "O at 1.91, 1.98, 2.02 and 2.07 Å; nearest metal Zn at 2.95 Å", "moved_from_there_Å": 0.16, "initial-state_shift_in_r²SCAN_eV": 0.5, "of_which_the_change_from_the_perfect_film_eV": 0.55, "shift_with_the_hole_eV": {"r²SCAN": 0.07, "LAK": 0.06, "HSE06": 0.04}}, {"line": "In 3d of atom 4", "is": "a metal with a share of the trapped electrons", "neighbours": "O at 2.09, 2.17 and 2.18 Å; nearest metal In at 2.84 Å", "from_the_defect_Å": 2.15, "in_the_perfect_film": "O at 2.06, 2.09, 2.12, 2.13 and 2.27 Å; nearest metal Zn at 3.04 Å", "moved_from_there_Å": 0.25, "s_electrons_gained_in_r²SCAN": 0.18, "initial-state_shift_in_r²SCAN_eV": 0.13, "of_which_the_change_from_the_perfect_film_eV": 0.16, "shift_with_the_hole_eV": {"r²SCAN": -0.46, "LAK": -0.47, "HSE06": -0.48}}, {"line": "In 3d of atom 10", "is": "a metal with a share of the trapped electrons", "neighbours": "O at 2.22, 2.27, 2.34 and 2.39 Å; H at 2.12 Å; nearest metal In at 2.84 Å", "from_the_defect_Å": 1.73, "in_the_perfect_film": "O at 2.07, 2.20, 2.21, 2.24, 2.25 and 2.30 Å; nearest metal Ga at 3.06 Å", "moved_from_there_Å": 0.33, "s_electrons_gained_in_r²SCAN": 0.11, "initial-state_shift_in_r²SCAN_eV": 0.77, "of_which_the_change_from_the_perfect_film_eV": 0.43, "shift_with_the_hole_eV": {"r²SCAN": 0.12, "LAK": 0.14, "HSE06": 0.11}}], "other_atoms_within_4_Å": {"columns": "the atom (and its neighbours), its distance from the defect in Å, its initial-state shift in r²SCAN, and the change in that from the perfect film, in eV", "rows": ["Zn 65 (4 O, was 5 O) 2.37 0.11 0.56", "O 76 (InZn3) 2.48 -0.03 0.30", "O 122 (In2Ga) 2.50 -0.32 -0.10", "O 96 (InGaZn) 2.57 -0.29 0.00", "O 157 (In2Zn2) 2.62 0.18 0.10", "O 163 (GaZn3) 2.70 -0.28 0.34", "In 20 (5 O) 2.86 -0.32 -0.10", "O 145 (In2Ga2, was In2Ga) 2.99 0.35 0.34", "O 81 (In2Ga) 3.10 -0.12 -0.18", "O 158 (Ga2Zn2, was GaZn2) 3.17 0.60 0.82", "Ga 41 (4 O) 3.43 0.14 0.23", "O 124 (In2Zn) 3.46 -0.41 -0.01", "Ga 43 (4 O) 3.53 0.06 0.32", "Zn 64 (5 O) 3.58 0.00 0.15", "O 164 (In4) 3.68 0.10 -0.31", "O 144 (In2Zn, was In3Zn) 3.69 -1.00 -0.39", "Zn 53 (4 O) 3.89 -0.20 -0.46", "O 166 (In2Ga2) 3.97 0.62 -0.12", "O 134 (InZn3) 3.99 -0.19 -0.18"]}, "initial-state_shifts_in_r²SCAN_of_the_cell's_95_O": {"mean_change_from_the_perfect_film_of_the_14_within_4_Å_eV": -0.02, "greatest_eV": {"here": 0.93, "at_the_same_sites_in_the_perfect_film": 0.91}, "number_over_+0.8_eV": {"here": 2, "at_the_same_sites_in_the_perfect_film": 2}}, "rough_addition_to_the_shifts_beside_the_defect_if_it_were_alone,_with_no_background_or_free_carriers,_as_a_point_charge_in_the_film's_calculated_static_permittivity_eV": -0.2, "mean_seconds_for_one_hole_on_16_vCPUs,_with_the_last_two_starting_from_r²SCAN's_orbitals": {"the start in PBEsol": 239, "r²SCAN": 425, "LAK": 557, "HSE06": 2742}, "run_times": ["r²SCAN ground state, with core levels and field gradients, in VASP, 2 runs (168 atoms): 799 to 818 s each on 16 vCPUs (AMD EPYC).", "single points with a core hole in r²SCAN, then LAK, then HSE06, in VASP, 4 runs (168 atoms): 3,145 to 4,569 s each on 16 vCPUs (AMD EPYC, Intel Xeon).", "LAK ground state, with core levels and field gradients, in VASP (168 atoms): 827 s on 16 vCPUs (Intel Xeon).", "HSE06 ground state, with core levels and field gradients, in VASP (168 atoms): 2,557 s on 16 vCPUs (AMD EPYC)."]}